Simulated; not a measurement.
{"formula": "C2H10As2N2O4", "space_group": "C2/c", "property": "point defect", "of": {"defect": "H vacancy", "site": ["H", "8f", 0.1517, 0.1881, 0.9489]}, "method": {"name": "HSE06 supercell at one k-point, with the atoms held where r²SCAN+rVV10 left them after a search in PBEsol, and corrected for its size", "program": "VASP 6.6.1, with our DFT code for the band gap and the permittivities, and pydefect 0.10.1 for the correction"}, "notes": ["The remaining notes are on the crystal's structure and ground state.", "The gap in r²SCAN+rVV10 is typically 20 to 30% too narrow, by our tests."], "caution": "Some of these results are doubtful; see the notes after them.", "structure": {"cell": {"a": 17.807, "b": 4.656, "c": 12.819, "beta": 133.5}, "sites": [["C", "8f", 0.0412, 0.0017, 0.2473], ["H", "8f", 0.034, 0.1871, 0.6904], ["H", "8f", 0.0343, 0.193, 0.1918], ["H", "8f", 0.1514, 0.1834, 0.451], ["H", "8f", 0.1517, 0.1881, 0.9489], ["H", "8f", 0.2048, 0.0024, 0.401], ["As", "8f", 0.1661, 0.4746, 0.1547], ["O", "8f", 0.1612, 0.4979, 0.5163], ["O", "8f", 0.2008, 0.0973, 0.1981], ["N", "8f", 0.1438, -0.0003, 0.3956]], "relaxed_in": "r²SCAN+rVV10", "starting_structure": "a measured one from the Crystallography Open Database"}, "values": {"host_band_gap_eV": 4.77, "stable_charges": [1, -1], "transition_levels": [{"charges": "+1/-1", "above_valence_band_eV": 1.24, "below_conduction_band_eV": 3.53}]}, "ground_state": {"method": "r²SCAN+rVV10", "program": "our DFT code", "energy_above_hull_meV_per_atom": 93, "magnetic_order": "none"}, "notes_on_the_results": {"notes": ["Charges from +3 to −1 were calculated, in a supercell of 120 atoms whose images lie 11.3 Å apart. There, at one mean-value k-point, away from Γ, VASP relaxed ten defect structures with PBEsol, and then, with r²SCAN+rVV10, the best at each charge that the defect held. A relaxation stops, often at its first step in the second functional, once it is predicted to gain under 4 meV more in the first or 8 meV in the second, and that gain is counted. One that runs out of steps may have up to 50 meV left. The size correction (after Kumagai and Oba) uses a static permittivity of 4.5 to 7.3 by axis. Of two sites it is on the one that is lowest at a charge of +1, by 0.23 eV in PBEsol. Its other charges were started only there, and on another site its levels may differ. Of the five sites that H has, only three were calculated.", "VASP then ran HSE06 on three of the defect's structures and on the perfect cell, with the atoms held. Those are the states that were stable in r²SCAN or might become so, and the hybrid hasn't tested any other charge. The valence-band top is the perfect cell's highest level, moved by r²SCAN's step from its k-point to the true top, and the gap of 4.8 eV is HSE06's by our DFT code.", "As the Fermi level rises through the gap, the defect's charge goes from +1 to −1. (+1/−1) lies 1.24 eV above the valence-band top and 3.53 eV below the conduction-band bottom. It takes more than one electron at once (negative U), and there the charge 0 lies 0.14 eV higher.", "Counting from the valence-band top, the study from r²SCAN+rVV10's energies, in the same gap, has (+1/0) at 1.07 eV; (0/−1) at 1.18 eV.", "At a charge of +1, its nearest N (at first 1.06 Å away) moves about 0.5 Å inwards, and one N and one O have formed a bond of 1.43 Å. At a charge of −1, its nearest N (at first 1.06 Å away) moves about 0.35 Å outwards.", "At a charge of 0, HSE06 leaves a force of 0.8 eV/Å, net of any in the perfect cell, on an atom of a localised state that misses being stable by 0.14 eV, so that state might gain up to some tenths of an eV by relaxing.", "It didn't settle on every site, so a lower one may have been missed.", "HSE06 often makes so wide a gap too narrow, by a few tenths of an eV or, in the widest, by over 2 eV, so levels may lie further from one edge or both than is given, and one just inside the true gap may be missed."], "on_the_method": {"known_error": "This sort of defect wasn't checked systematically, but donors' levels deeper than 0.1 eV were 0.3 eV from measured ones on average, and anion vacancies' 0.5 eV."}}, "run_times": {"this_property": ["Our DFT code, r²SCAN single point (40 atoms, 24 k-points): 20 s on 4 vCPUs (AMD EPYC).", "Our DFT code, r²SCAN single point (40 atoms, 120 k-points): 12 s on 16 vCPUs (AMD EPYC).", "Our DFT code, r²SCAN single point with band energies, 3 runs (40 atoms, 24 k-points): from 8 s (bands at 22 k-points) to 10 s (bands at 64 k-points) on 16 vCPUs (AMD EPYC), summing to 27 s.", "Our DFT code, HSE06 single point with band energies (40 atoms, 24 k-points, bands at 3 k-points): 2.0 min on 16 vCPUs (AMD EPYC).", "Our DFT code, r²SCAN single point with band energies (40 atoms, 60 k-points, bands at 4 k-points): 7 s on 16 vCPUs (AMD EPYC).", "Our DFT code, r²SCAN DFPT Γ-point phonons, permittivity and Born charges with their ground state (40 atoms, 24 k-points, further k-points of its own for the field's response): 40 s on 16 vCPUs (AMD EPYC).", "pydefect, finite-size charge corrections, 11 runs: 2 to 5 s each on 4 vCPUs (AMD EPYC), summing to 33 s.", "Its runs, timed or not, include those on the perfect crystal, and the semilocal search for the defect's structures."]}}